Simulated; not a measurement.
{"formula": "Li2Pt", "space_group": "P6/mmm", "property": "relaxed structure and formation energy", "method": {"name": "r²SCAN", "program": "our DFT code", "known_error": "On alloys and other crystals with few anions or none in our tests, it missed measured formation enthalpies by 0.05 eV per atom and volumes by 1.5% on average. Its competing phases and elements may have used one too. Put on one zero, their energies agreed within 0.13 meV per atom in nine of ten, but about one magnetic run in fifty ended in another state."}, "notes": ["A learned potential took the relaxation's first steps, and DFT finished it. No distortion of lower symmetry was looked for, except any that an order of spins or orbitals brings, so the crystal may be unstable against one.", "The values with spin–orbit coupling rest on a further run, with no atom moved. All the others leave it out. In our tests on six compounds, our DFT code and VASP differed by 0.01 eV per atom on average in the coupling's effect on the formation energy.", "The hull is built from a list of measured and predicted phases of these elements, in the same method. Most of those were relaxed by a learned potential and then loosely by DFT, which in a few left the potential's cell as it was.", "In our tests the cohesive energies of 22 transition metals missed by 0.4 eV per atom on average, and a compound carries its elements' errors in proportion.", "The states at the Fermi level are averaged over about 0.1 eV.", "The formation energy is relative to bcc Li and fcc Pt."], "structure": {"cell": {"a": 4.165, "c": 2.66}, "sites": [["Li", "2c", "1/3", "2/3", 0], ["Pt", "1b", 0, 0, 0.5]], "relaxed_in": "r²SCAN", "before_relaxation": {"source": "a measured one from the Crystallography Open Database", "space_group": "P6/mmm", "cell": {"a": 4.186, "c": 2.661}, "sites": [["Li", "2c", "1/3", "2/3", 0], ["Pt", "1b", 0, 0, 0.5]]}}, "values": {"formation_energy_eV_per_atom": -0.557, "energy_above_hull_meV_per_atom": 0, "cohesive_energy_eV_per_atom": 3.5, "band_gap_eV": 0.0, "states_at_fermi_level_per_eV_per_atom": 0.22, "unenhanced_sommerfeld_coefficient_mJ_per_K2_per_mol_of_atoms": 0.52, "density_g_per_cm3": 8.68, "volume_Å3_per_atom": 13.32, "magnetic_order": "none", "formation_energy_with_spin_orbit_eV_per_atom": -0.531, "band_gap_with_spin_orbit_eV": 0.0, "states_at_fermi_level_with_spin_orbit_per_eV_per_atom": 0.23, "dimensions_of_bonding": 3, "is_polar": false, "nearest_neighbours_Å": {"Li–Li": 2.4, "Pt–Pt": 2.66}, "neighbours": {"Li": "5 Li (3 at 2.40 and 2 at 2.66 Å) and 6 Pt at 2.75 Å", "Pt": "2 Pt at 2.66 Å and 12 Li at 2.75 Å"}, "lowest_mixture_of_other_formulas": [{"formula": "Li5Pt2", "space_group": "R-3m", "share_of_atoms": 0.778, "formation_energy_eV_per_atom": -0.465, "structure_is_from": "OQMD"}, {"formula": "LiPt", "space_group": "P-6m2", "share_of_atoms": 0.222, "formation_energy_eV_per_atom": -0.641, "structure_is_from": "the Materials Project"}], "energy_above_that_mixture_meV_per_atom": -53}, "measured": ["Measured at an unlisted temperature: a = 4.186 Å and c = 2.661 Å (Bronger et al., Journal of the Less-Common Metals 43, 143, 1975; COD 1523301). The relaxed volume is 1.0% smaller.", "Measured: volume 13.46 Å³/atom (diffraction)."], "notes_on_the_results": {"notes": ["Another structure of this formula, one from Alexandria in space group Immm, lies 11 meV per atom above the crystal.", "The relaxed crystal is itself among the listed phases, one from the Materials Project, and the Materials Project or the COD lists a sample in its space group.", "No lower state came from starting with parallel spins."]}, "run_times": {"relaxation_and_ground_state": ["Our DFT code, r²SCAN single point, 4 runs (3 atoms): from 5 s (1,053 k-points, light settings) to 8 s (1,053 k-points, spin-polarised, light settings) on 4 vCPUs (AMD EPYC), summing to 25 s.", "Our DFT code, r²SCAN relaxation (3 atoms, 1,134 k-points, 6 steps): 8 s on 4 vCPUs (AMD EPYC).", "Our DFT code, r²SCAN relaxation (3 atoms, 6,400 k-points, 8 steps): 11 s on 16 vCPUs (AMD EPYC).", "Our DFT code, r²SCAN single point with band energies (3 atoms, 1,500 k-points, bands at 408 k-points): 8 s on 4 vCPUs (AMD EPYC).", "Our DFT code, r²SCAN single point with density of states (3 atoms, 4,312 k-points): 10 s on 4 vCPUs (AMD EPYC).", "Our DFT code, r²SCAN+SOC single point with density of states (3 atoms, 4,312 k-points): 9 s on 16 vCPUs (AMD EPYC).", "Together these used 8.7 vCPU-minutes."]}}